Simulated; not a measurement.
{"formula": "BaSrAg2Te2F2", "space_group": "P4mm", "property": "doping limits", "method": {"name": "r²SCAN supercells of the charged native defects, at one k-point, corrected for their size, and set against HSE06's band edges", "program": "VASP 6.6.1, with our DFT code for the band edges and the permittivity, and pydefect 0.10.1 for the correction", "known_error": "Where two crystals' limits differed by 0.75 eV or more, the one with the lower value had reached the higher measured carrier density in 26 of 26 p-type pairs, mostly against three oxides, and 36 of 47 n-type ones, and in wide gaps the limits can be too hopeful by 0.7 eV or more."}, "notes": ["A limit is the Fermi level at which the first of these native defects costs nothing, and says nothing of whether a dopant dissolves or is shallow. The growth may be as rich in F as the element is at 0 K, and isn't limited by the hot gas.", "The remaining notes are on the crystal's structure and ground state.", "r²SCAN puts Cu's and Ag's filled d levels too high, so such a compound's gap is typically 0.6 to 1.1 eV too narrow, and can close.", "With spin–orbit coupling a gap in r²SCAN is usually too narrow, so it needn't be nearer the real one than the gap without."], "caution": "Some of these results are doubtful; see the notes after them.", "values": {"host_band_gap_eV": 2.29, "p_type_limit_above_valence_band_eV": -0.68, "n_type_limit_below_conduction_band_eV": 1.19, "growth_for_these_limits": "the best for each doping"}, "structure": {"cell": {"a": 4.439, "c": 9.715}, "sites": [["Ag", "2c", 0.5, 0, 0], ["Ba", "1a", 0, 0, 0.3634], ["Sr", "1b", 0.5, 0.5, 0.6436], ["Te", "1a", 0, 0, 0.8091], ["Te", "1b", 0.5, 0.5, 0.1925], ["F", "2c", 0.5, 0, 0.5159]], "relaxed_in": "r²SCAN", "starting_structure": "a calculated one from the Open Quantum Materials Database"}, "ground_state": {"method": "r²SCAN", "program": "our DFT code", "energy_above_hull_meV_per_atom": 7, "magnetic_order": "none"}, "notes_on_the_results": {"notes": ["The limits are from vacancies of Ag, Ba, Sr, Te and F; interstitial Ag, Ba, Sr, Te and F; the antisites F on Te, F on Ag, F on Ba, F on Sr, Te on Ag, Te on Ba, Te on Sr, Ag on F, Ag on Te, Ba on F, Ba on Te, Ba on Ag, Sr on F, Sr on Te, Sr on Ag, Te on F, Ag on Ba and Ag on Sr. Net charges are in brackets, with any spin. With its electrons paired, each is taken at its usual charges, or, if it has none, at growing charges of both signs, up to one that is too great for it, and beyond 4 only as far as its ions' full charges lead. Unpaired electrons are tried where one of those states has a level for them. A listed state needn't be the defect's stable one anywhere in the gap, and at a high charge may include carriers that the host traps beside it. The supercell has 48 atoms, and its images lie 9.9 Å apart. There, at one mean-value k-point, away from Γ, VASP relaxed 176 defect structures with PBEsol, and then, with r²SCAN, each defect's best at each charge that it held. A relaxation stops, often at its first step in the second functional, once it is predicted to gain under 4 meV more in the first or 8 meV in the second, and that gain is counted. One that runs out of steps may have up to 50 meV left. The size correction (after Kumagai and Oba) uses a static permittivity of 13.2 to 13.9 by axis.", "Aligned by the mean electrostatic potential, HSE06's valence-band top lies 0.32 eV below r²SCAN's, and its conduction-band bottom 0.07 eV above r²SCAN's, whose gap is 1.90 eV with the supercell's settings. These values leave out spin–orbit coupling, which narrows the ground state's gap by 0.20 eV. The chemical potentials are bounded by the crystal's competing phases, calculated in our DFT code with r²SCAN at 0 K. Any lower form of its own formula is ignored. These energies put the crystal 7 meV per atom above its competing phases of other formulas, which is within the functional's error, so it is taken as level with them, which narrows the chemical potentials' range or fixes them.", "p-type limit: −0.68 eV, counted from the valence-band top into the gap, and so inside the band. Only with the Fermi level there would the Te vacancy (2+) cost nothing. This is with chemical potentials, counted from the elements at 0 K, of −0.15 eV for Ag, −4.38 eV for Ba, −4.21 eV for Sr, 0.00 eV for Te and −4.25 eV for F, in equilibrium with elemental Te, solid BaAgTeF from the Materials Project, solid SrAgTeF from the Materials Project, solid Ag₂Te from our own calculations and solid SrF₂ from the Materials Project.", "In that growth, with the Fermi level at the valence-band top, the formation energies, in the order in which the donors would pin it, are 1.35 eV for the Te vacancy (2+), 0.77 eV for the F vacancy (+), 2.30 eV for Te on Ag (3+), 2.49 eV for Ag on Te (3+), 0.85 eV for interstitial Ag (+), 2.03 eV for Ag on F (2+), 4.86 eV for Ba on Te (4+), 4.95 eV for Sr on Te (4+), 1.25 eV for Te on Ag (+), 1.35 eV for F on Te (+), 4.48 eV for Sr on Te (3+, spin 1/2), 5.01 eV for Sr on F (3+), 1.69 eV for Sr on Ag (+), 5.11 eV for Ba on Te (3+, spin 1/2), 3.63 eV for interstitial Sr (2+), 1.90 eV for interstitial F (+), 1.95 eV for Ag on Te (+), 1.96 eV for the Te vacancy (+, spin 1/2), 4.04 eV for interstitial Ba (2+), 4.45 eV for Sr on Te (2+), 5.09 eV for Ba on Te (2+), 2.66 eV for Ba on Ag (+), 3.23 eV for Ag on F (+, spin 1/2), 6.57 eV for Sr on F (2+, spin 1/2), 5.07 eV for interstitial Sr (+, spin 1/2), 5.66 eV for interstitial Ba (+, spin 1/2), 5.88 eV for Sr on Te (+, spin 1/2) and 6.69 eV for Ba on Te (+, spin 1/2). Where a defect costs more at a greater charge, by these energies it never takes that charge with the Fermi level in the gap. For Ba on F (+), Ba on F (3+) and Sr on F (+) there is only a rough estimate from PBEsol, by which each would pin the Fermi level later. Around the Te vacancy (2+), its 4 nearest Ag (at first 2.89 Å away) move about 0.55 Å outwards, and its 4 nearest Sr (at first 3.53 Å away) move about 0.1 Å outwards.", "n-type limit: 1.19 eV, counted from the conduction-band bottom into the gap. With the Fermi level there, the Ag vacancy (−) costs nothing. This is with chemical potentials, counted from the elements at 0 K, of 0.00 eV for Ag, −3.81 eV for Ba, −3.64 eV for Sr, −0.44 eV for Te and −4.54 eV for F, in equilibrium with elemental Ag, solid BaAgTeF from the Materials Project, solid SrAgTeF from the Materials Project, solid SrF₂ from the Materials Project and solid SrTe from the Materials Project.", "In that growth, with the Fermi level at the conduction-band bottom, the formation energies, in the order in which the acceptors would pin it, are −1.19 eV for the Ag vacancy (−), −1.86 eV for the Ba vacancy (2−), −1.86 eV for the Sr vacancy (2−), −1.21 eV for F on Sr (3−), −0.39 eV for Ag on Ba (−), −0.37 eV for Ag on Sr (−), −0.81 eV for F on Ba (3−), −0.80 eV for Te on Sr (4−), −0.42 eV for Te on Sr (3−, spin 1/2), −0.17 eV for Te on Ba (4−), 0.06 eV for Te on Ba (3−, spin 1/2), 0.08 eV for Ag on Ba (2−, spin 1/2), 0.12 eV for Ag on Sr (2−, spin 1/2), 0.15 eV for F on Ag (2−), 0.33 eV for Te on Ba (2−), 0.45 eV for Te on Sr (2−), 0.51 eV for interstitial F (−), 2.11 eV for the Te vacancy (3−, spin 1/2), 1.67 eV for the Te vacancy (2−), 3.41 eV for Ag on Te (4−, spin 1/2), 2.57 eV for Ag on Te (3−), 1.96 eV for interstitial Te (2−), 2.24 eV for Ag on Te (2−, spin 1/2), 1.60 eV for Te on Sr (−, spin 1/2), 1.69 eV for the Te vacancy (−, spin 1/2), 1.75 eV for Te on F (−), 2.06 eV for the F vacancy (−), 2.20 eV for interstitial Te (−, spin 1/2), 2.28 eV for Ag on Te (−), 10.44 eV for Ba on Te (4−), 9.36 eV for Ba on Te (3−, spin 1/2), 6.63 eV for Sr on Te (2−) and 6.51 eV for Sr on Te (−, spin 1/2). Where a defect costs more at a greater charge, by these energies it never takes that charge with the Fermi level in the gap. For Ag on F (2−), Ag on F (4−), Ba on F (−), Ba on F (3−), Ba on Te (2−), a lower form of Ba on Te (4−), Ba on Te (−), a lower form of Ba on Te (3−, spin 1/2), Sr on F (−), Sr on F (3−) and Sr on Te (4−) there is only a rough estimate from PBEsol, by which each would pin the Fermi level later. Around the Ag vacancy (−), its 4 nearest Te (at first 2.90 Å away) move about 0.05 Å inwards, and its 4 nearest Ag (at first 3.14 Å away) move about 0.05 Å inwards.", "F on Ag (2+), F on Ag (+), F on Ba (+), F on Sr (+), Te on Ag (2+), Te on Ba (2+), Te on Ba (+), Te on Sr (2+), Te on Sr (+), Ag on F (4+), Ag on F (3+), Ag on Te (2+), F on Ag (−), F on Ba (−) and F on Sr (−) are left out, since each doesn't hold that charge here, and takes electrons from the valence band or from distant atoms. F on Ag (4−) and F on Ag (3−) are left out, since each doesn't hold that charge here, and gives electrons to the conduction band or to distant atoms. Whether a defect holds a charge was tested only in PBEsol or r²SCAN, so a state that is left out might be held with the Fermi level between r²SCAN's band edge and HSE06's. The p-type limit lies beyond r²SCAN's own band edge, so such a state could pin the Fermi level sooner. A hole or an electron in a wide orbital that is made of a band's own states is taken to move with that band's edge from r²SCAN to HSE06. The formation energies above include that change, which is 0.07 eV for Ag on Sr (2−, spin 1/2)."]}, "run_times": {"this_property": ["Our DFT code, r²SCAN single point (8 atoms, 75 k-points): 8 s on 4 vCPUs (AMD EPYC).", "Our DFT code, HSE06 single point with band energies (8 atoms, 75 k-points, bands at 1 k-point): 39 s on 16 vCPUs (AMD EPYC).", "Our DFT code, r²SCAN single point with band energies (8 atoms, 147 k-points, bands at 4 k-points): 11 s on 4 vCPUs (AMD EPYC).", "Our DFT code, r²SCAN DFPT Γ-point phonons, permittivity and Born charges with their ground state (8 atoms, 72 k-points, 200-point k-mesh for the density and further k-points of its own for the field's response): 34 s on 16 vCPUs (AMD EPYC).", "pydefect, finite-size charge corrections, 242 runs: 2 to 5 s each on 4 vCPUs, summing to 9.3 min.", "Its runs, timed or not, include those on the perfect crystal, and any on an element, but not those behind its hull of competing phases."]}}